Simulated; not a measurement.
{"formula": "Ba2CaPt4In3", "space_group": "P-4m2", "property": "optical response and colour of a metal", "method": {"name": "r²SCAN", "program": "dft", "known_error": "In our tests on 21 metals, its reflectance near 633 nm missed the measured one by 4 percentage points in the median, but by 19 to 28 in copper, TiN and AuAl₂, and in an earlier test by 38 in VN."}, "notes": ["The spectrum is that of independent particles, without local fields or spin–orbit coupling. The free electrons' damping isn't calculated, but taken as 0.1 eV. The transitions between bands are smeared by 0.1 eV, and their lifetimes, which would smooth peaks and dips, are left out.", "A reflectance is a flat surface's at normal incidence, and the colour is that of its mirror reflection in daylight. They and ε are means over polarisations. The film is free-standing and has that mean ε, and the sunlight is AM1.5G. The sphere is far smaller than the wavelength, and a value for a range is a mean over photon energy. The dip is the lowest clear local minimum from 390 to 750 nm, and its place is only rough.", "The lowest plasmon is taken as the first energy at which ε₁ rises through zero with an ε₂ under 2, or under 5 if that zero is sharp. The strongest peak of energy loss can lie far higher. Over 8 eV ε₁ often grazes zero, so the plasmon can be many eV wide, and another zero could have counted. Its energy hasn't been tested against measurement."], "structure": {"cell": {"a": 4.765, "c": 11.16}, "sites": [["Ba", "2g", 0, 0.5, 0.2708], ["Ca", "1a", 0, 0, 0], ["Pt", "1c", 0.5, 0.5, 0.5], ["Pt", "1d", 0, 0, 0.5], ["Pt", "2g", 0, 0.5, 0.8587], ["In", "1b", 0.5, 0.5, 0], ["In", "2g", 0, 0.5, 0.6141]], "relaxed_in": "r²SCAN", "starting_structure": "a calculated one from the Alexandria database"}, "values": {"unscreened_plasma_energy_of_free_electrons_eV": 3.8, "least_unscreened_plasma_energy_over_polarisations_eV": 3.26, "polarisation_of_plasmon_and_onset": "across c", "lowest_plasmon_eV": 10.21, "interband_onset_eV": null, "reflectance_percent": {"450 nm": 36, "550 nm": 51, "633 nm": 56, "650 nm": 57}, "permittivity_at_633_nm": {"ε1": -5.3, "ε2": 12}, "dip_in_reflectance": {"wavelength_nm": 440, "reflectance_percent": 36}, "interband_ε2": {"0.5 eV": 72, "0.75 eV": 37, "1 eV": 21, "1.25 eV": 25, "1.5 eV": 19, "2 eV": 11, "3 eV": 9.3, "5 eV": 5.3}, "plasmonic_quality_−ε1/ε2_at_633_nm": 0.44, "colour_CIELAB": {"L*": 77, "a*": 0, "b*": 16, "C*": 16}, "sunlight_absorbed_by_an_opaque_piece_percent": 42, "daylight_through_a_10_nm_film_percent": 42, "width_of_hyperbolic_range_eV": 0.0, "absorption_of_a_small_sphere_in_water_um2_per_um3": {"400 to 700 nm": 26, "700 to 1350 nm": 7.0}, "mean_interband_ε2_from_800_to_2500_nm": 32}, "ground_state": {"method": "r²SCAN", "program": "dft", "energy_above_hull_meV_per_atom": 62, "magnetic_order": "none"}, "notes_on_the_results": {"notes": ["The free electrons' plasma energy is 3.80 eV (4.0 across c and 3.3 along c). The plasmon is given for light polarised across c, where the crystal conducts best. That polarisation's ε₁ first rises through zero at 2.78 eV, but with an ε₂ of 7.6 that is too damped to count as a plasmon. The lowest zero that is sharp, or has little loss, is the plasmon at 10.21 eV. By axis, the lowest plasmons are: none under 8 eV (a zero at 2.78 eV is too damped) across c and 2.55 eV along c.", "Up to 8 eV, the mean ε₂ of the transitions between bands has a local peak of 9.7 at 3.1 eV. For light polarised across c, the ε₂ of the transitions between bands is already over 1 at 0.3 eV, the lowest energy that is looked at, so no onset is given. A clear window, in which it stays under 1 just above the plasmon, is looked for only where the plasmon lies under 5 eV.", "At 633 nm, depending on the polarisation, it reflects 54% across c and 61% along c, a contrast of 6 points by the unrounded values.", "Between 0.5 and 5 eV, a small sphere of it in water absorbs with its most prominent peak at 2.45 eV, where its cross-section for each volume is 36 μm² per μm³ and ε is −2.3 + 4.9i for the polarisation that absorbs most. By 5 eV that cross-section has risen further, to 80. The sphere's plasmon needs ε₁ near −3.5 and a small ε₂.", "From 3.63 eV to 3.91 eV, ε₁ is negative for one polarisation and positive for another, and that is the widest of several such stretches. But to count as hyperbolic it has to be larger in size than ε₂ in both, and no such range is 0.05 eV wide. Within that stretch it comes nearest at 3.75 eV, where ε is −0.46 + 6.7i across c and 0.48 + 7.1i along c."]}, "run_times": {"this_property": ["r²SCAN single point with independent-particle optics (10 atoms, 256 k-points, 128-point k-mesh for the optics, 180 bands, k·p interpolation between the k-points): 2.4 min on 4 vCPUs (AMD EPYC)."]}}